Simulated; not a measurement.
{"formula": "Rb2RhF8", "space_group": "C2/m", "property": "magnetic ground state among collinear orders", "method": {"name": "r²SCAN", "program": "dft", "known_error": "On insulators without a U in our tests, it told rightly whether a magnet has a net moment or is an antiferromagnet in 124 of 135, missed measured ordered moments by 0.4 μB on average, and gave an order to 9 of 22 that really have none. Its competing phases and elements may have used any of our builds. Put on one zero, their energies agreed within 0.13 meV per atom in nine of ten, but about one magnetic run in fifty ended in another state."}, "notes": ["The moments are spins alone, and a site's is that within a sphere whose radius is about 0.4 of its atom's shortest bond. That holds only a third to three quarters of a 4d or 5d ion's spin.", "A label such as F1 counts that element's sites, in the structure's order."], "caution": "Some of these results are doubtful; see the notes after them.", "structure": {"cell": {"a": 11.535, "b": 8.257, "c": 5.07, "beta": 114.02}, "sites": [["Rb", "4i", 0.3282, 0, 0.6998], ["Rh", "2a", 0, 0, 0], ["F", "4i", 0.094, 0, 0.7831], ["F", "4i", 0.4329, 0, 0.3017], ["F", "8j", 0.1092, 0.1599, 0.2394]], "relaxed_in": "r²SCAN", "starting_structure": "a calculated one from the Alexandria database"}, "values": {"magnetic_order": "ferrimagnetic", "kind_of_order_is_decided_in_this_method": false, "net_moment_μB_per_formula_unit": 1.0, "magnetisation_T": 0.053, "site_moments_μB": {"Rh": [1.0, -1.0], "F1": [0.17, -0.17], "F2": 0.48, "F3": [0.07, -0.07]}, "list_of_orders": [{"order": "the ground state's order (spins opposed in all of the Rh–Rh pairs at 5.07 Å and half at 7.09 Å)", "energy_meV_per_magnetic_atom": -1.4}, {"order": "spins opposed in all of the Rh–Rh pairs at 5.07 Å and none at 7.09 Å", "energy_meV_per_magnetic_atom": -1.4}, {"order": "spins opposed in all of the Rh–Rh pairs at 5.07 Å and all at 7.09 Å", "energy_meV_per_magnetic_atom": -1.4}, {"order": "parallel spins", "energy_meV_per_magnetic_atom": 0}]}, "ground_state": {"method": "r²SCAN", "program": "dft", "energy_above_hull_meV_per_atom": 40}, "notes_on_the_results": {"notes": ["By their coarse meshes of k-points, the list's energies can be several meV off.", "The magnetic order is undecided, since the lowest states are too close to rank with confidence. One of them has opposed spins and no net moment, and the values are for another. Spins are opposed in all of the Rh–Rh pairs at 5.07 Å and in half at 7.09 Å.", "This is the lowest state found from 20 collinear starts. The list's distances and energies, per Rh, are from rougher runs with fewer k-points, on the structure relaxed from parallel spins. With the full k-points, and relaxed only where that promised a gain, this state lies 1.4 meV per Rh below parallel spins. Relaxing this order promised next to no gain, so its structure is the one to which the parallel start relaxed. In the rougher runs, an opposed order at −1.4 meV per Rh has a gap in r²SCAN that is 0.08 eV wider than parallel spins'. Spins are opposed in half of the contacts between its F₂ radicals and their nearest Rh atoms, at 4.58 to 4.59 Å. In the list, an opposed order is told only by its metal spins, though those on F were started in several directions, which changes the energy too. The list leaves out further states, from +0.6 up.", "Without a U, the gap in r²SCAN of a compound with moments on an open d shell can be several times too narrow.", "The ground state leaves out spin–orbit coupling, which is strong on Rh, and can change or remove the moments, and with them the order and any gap."]}}